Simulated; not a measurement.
{"subject": "a clean grain boundary", "material": "Cu (fcc)", "boundary": "Σ17 (410)[001] symmetric tilt boundary", "method": "Plane-wave PAW DFT in our DFT code, at 0 K, without vibrations or spin–orbit coupling. The cell is a periodic bicrystal of 54 atoms, with two equivalent boundaries about 12 Å apart. r²SCAN relaxed its atoms (to 0.01 eV/Å, from a shaken start in place of the program's test for saddles) and its third vector, with the other two held at r²SCAN's bulk lattice. The boundary's energy is the bicrystal's excess over the perfect crystal, on the same k-points in the plane. The work of separation is the energy to part one boundary into two faces in the same repeat, so it has no plastic work and no larger reconstruction. The faces are as the cut leaves them, and may keep part of the boundary. r²SCAN relaxed the faces on a coarser mesh, and their energy is on the bicrystal's. The values in PBEsol and RPBE are single points on r²SCAN's structures, scaled evenly to each method's own bulk volume. The bicrystal's mesh has 126 k-points, a Gaussian smearing of 0.15 eV is extrapolated to none, and the smooth cutoff's middle is 450 eV in r²SCAN, 450 eV in PBEsol and 450 eV in RPBE. The search for lower electronic states was on for these energies.", "search": "Potentials only proposed the structures. 1,750 trials, many with annealing, varied the grains' slide and the boundary's number of atoms, in repeats of up to 3 coincidence cells. Most ran on the learned potential NEP89, and the learned potential PET-MAD ranked the best. The first two searches, which were independent, ended on the same energy. r²SCAN relaxed 3 candidates, and this is the lowest that ended soundly, or the simplest within 0.003 J/m² plus 0.7% of it. The cut is the weakest that the potential found among 40 flat and wavy ones.", "lab_check": "This sort missed its lab check, of clean boundaries in metals. The median of three of our higher-energy boundaries stood for a polycrystal. The energies were measured hot, and ours are at 0 K. Works of separation are unchecked.", "our_tests": "These are of samples from all our crystals. Of 62 boundaries searched again, about three times as long and from other seeds, 4 fell by 3 to 5% in energy and no other by over 1%. In 30, grains 1.7 times as thick changed the energy by 1.3% on average (at most 6.5%), and the excess volume by 0.03 Å (10% of its mean). Relaxing 13 again, with no symmetry and the program's own tolerances and test for saddles, left 12 within 0.5%, while one grain of the other transformed. On six, VASP's r²SCAN was within 3% of our DFT code's in the work of separation, and in the energy within 4%, or 0.003 J/m² for a twin of 0.02.", "geometry": {"relation": "The upper grain is the lower one turned by 180° about the boundary's normal.", "disorientation_deg": 28.1, "lower_grain's_directions": {"x": "[001]", "y": "[1-40]"}, "r²SCAN_lattice_constants_A": [3.576, 3.576, 3.576], "in_series": ["symmetric tilt about [001], at 28.1° (the tilt angle, which is 0° on (100))"]}, "boundary_energy_J_m2": {"r²SCAN": 0.984, "PBEsol": 1.03, "RPBE": 0.801}, "work_of_separation_J_m2": {"r²SCAN": 2.79, "PBEsol": 2.94, "RPBE": 1.94}, "agreement": "The methods agree on the sign of the boundary's energy, and span 23% of r²SCAN's value. The methods agree on the sign of the work of separation, and span 36% of r²SCAN's value.", "r²SCAN_form": {"about": "A bond joins atoms within 3.05 Å. An atom is disturbed if its nearest shells, of twelve or more atoms, lie, as a root mean square, over a tenth of the shortest bond from their places in either grain. A hole's radius is the distance from its middle to the nearest nucleus. Counts are for one boundary.", "excess_volume_A3_per_A2": 0.25, "repeat_in_coincidence_cells": 1, "repeat's_area_A2": 26.4, "the_boundary's_plane_is": "a mirror", "disturbed_atoms_per_nm2": 26.6, "net_bonds_missing_per_nm2": 11.4, "bonds_cut_in_separation_per_nm2": 56.9, "shortest_distances_A": {"bicrystal": {"Cu–Cu": 2.31}, "bulk": {"Cu–Cu": 2.53}}, "roomiest_hole's_radius_A": {"bicrystal": 2.03, "bulk": 1.79}}, "r²SCAN_sites": {"about": "The 8 most disturbed of the boundary's unlike sites, and then the bulk's.", "columns": ["element", "height_over_the_boundary_A", "in_each_repeat", "bonds", "shortest_bond_A", "mean_bond_A", "voronoi_volume_A3", "bader_charge_e"], "rows": [["Cu", 0.0, 1, 10, 2.37, 2.42, 10.8, -0.09], ["Cu", 1.15, 2, 10, 2.31, 2.48, 11.9, -0.05], ["Cu", 0.0, 1, 14, 2.57, 2.78, 14.5, 0.12], ["Cu", 0.0, 1, 12, 2.54, 2.58, 12.3, 0.0], ["Cu", 1.53, 2, 11, 2.38, 2.51, 11.8, 0.03], ["Cu", 2.2, 2, 12, 2.37, 2.58, 11.9, -0.01], ["Cu", 1.85, 2, 12, 2.37, 2.56, 11.7, 0.0], ["Cu", 2.74, 2, 12, 2.43, 2.55, 11.6, 0.0], ["Cu", "bulk", null, 12, 2.53, 2.53, 11.4, 0.0]]}, "r²SCAN_other_forms": [{"repeat_in_coincidence_cells": 2, "boundary_energy_J_m2": 1.014, "excess_volume_A3_per_A2": 0.24}, {"repeat_in_coincidence_cells": 3, "boundary_energy_J_m2": 1.036, "excess_volume_A3_per_A2": 0.25}], "r²SCAN_structure": {"about": "The relaxed bicrystal, in Cartesian Å. One boundary lies at z = 11.96, and the other at about 0.", "cell": [[3.576, 0.0, 0.0], [-1.788, 7.371, 0.0], [0.0, 0.0, 23.923]], "atoms": ["Cu 1.79 3.15 0.00", "Cu 0.00 5.00 0.00", "Cu 1.79 6.81 0.00", "Cu 0.00 1.58 1.15", "Cu 0.00 7.17 1.53", "Cu 1.79 5.33 1.85", "Cu 0.00 3.71 2.20", "Cu 1.79 2.01 2.74", "Cu 0.00 0.19 3.20", "Cu 0.00 5.82 3.61", "Cu 1.79 4.12 4.02", "Cu 0.00 2.40 4.44", "Cu 1.79 0.65 4.90", "Cu 1.79 6.27 5.35", "Cu 0.00 4.55 5.78", "Cu 1.79 2.82 6.18", "Cu 0.00 1.10 6.61", "Cu 0.00 6.72 7.07", "Cu 1.79 4.97 7.52", "Cu 0.00 3.25 7.94", "Cu 1.79 1.55 8.35", "Cu 1.79 7.18 8.76", "Cu 0.00 5.37 9.23", "Cu 1.79 3.66 9.77", "Cu 0.00 2.05 10.11", "Cu 1.79 0.21 10.43", "Cu 1.79 5.79 10.81", "Cu 0.00 4.22 11.96", "Cu 1.79 2.37 11.96", "Cu 0.00 0.56 11.96", "Cu 1.79 5.79 13.11", "Cu 1.79 0.21 13.49", "Cu 0.00 2.05 13.81", "Cu 1.79 3.66 14.16", "Cu 0.00 5.37 14.70", "Cu 1.79 7.18 15.17", "Cu 1.79 1.55 15.57", "Cu 0.00 3.25 15.99", "Cu 1.79 4.97 16.40", "Cu 0.00 6.72 16.86", "Cu 0.00 1.10 17.31", "Cu 1.79 2.82 17.74", "Cu 0.00 4.55 18.15", "Cu 1.79 6.27 18.57", "Cu 1.79 0.65 19.03", "Cu 0.00 2.40 19.49", "Cu 1.79 4.12 19.90", "Cu 0.00 5.82 20.31", "Cu 0.00 0.19 20.72", "Cu 1.79 2.01 21.19", "Cu 0.00 3.71 21.73", "Cu 1.79 5.33 22.07", "Cu 0.00 7.17 22.39", "Cu 0.00 1.58 22.77"]}, "run_times": ["search for the boundary's low forms, on the learned potential NEP89 (in LAMMPS) and the learned potential PET-MAD, 2 runs: 496 to 520 s each on 16 vCPUs (AMD EPYC, Intel Xeon).", "r²SCAN relaxation of the bulk, in our DFT code (1 atoms): 13 s on 16 vCPUs (AMD EPYC).", "r²SCAN relaxation of one form of the boundary, with single points of it and of the perfect crystal, in our DFT code, 2 runs (54 to 110 atoms): 99 to 290 s each on 16 vCPUs (AMD EPYC).", "r²SCAN relaxation of one form of the boundary, with single points of it and of the perfect crystal, in our DFT code (164 atoms): 297 s on 32 vCPUs (AMD EPYC).", "search for the boundary's lowest vacancy and self-interstitial, on the search's potentials (162 atoms): 257 s on 16 vCPUs (AMD EPYC).", "r²SCAN relaxation of the boundary's supercell, in our DFT code, 4 runs (160 to 164 atoms): 38 to 125 s each on 16 vCPUs (AMD EPYC).", "search for the weakest cut, on the learned potential PET-MAD (54 atoms): 33 s on 16 vCPUs (Intel Xeon).", "r²SCAN relaxation and single point of the cleaved cell, in our DFT code (54 atoms): 376 s on 16 vCPUs (AMD EPYC).", "r²SCAN single points of the bicrystal and the perfect crystal, in our DFT code (54 atoms): 721 s on 16 vCPUs (AMD EPYC).", "PBEsol relaxation of the bulk, in our DFT code (1 atoms): 12 s on 16 vCPUs (AMD EPYC).", "PBEsol single points of the bicrystal and the perfect crystal, in our DFT code (54 atoms): 314 s on 16 vCPUs (AMD EPYC).", "PBEsol single point of the cleaved cell, in our DFT code (54 atoms): 216 s on 16 vCPUs (AMD EPYC).", "RPBE relaxation of the bulk, in our DFT code (1 atoms): 13 s on 16 vCPUs (AMD EPYC).", "RPBE single points of the bicrystal and the perfect crystal, in our DFT code (54 atoms): 411 s on 16 vCPUs (AMD EPYC).", "RPBE single point of the cleaved cell, in our DFT code (54 atoms): 187 s on 16 vCPUs (AMD EPYC).", "r²SCAN single points of the bicrystal and the perfect crystal, in our DFT code, 2 runs (110 to 164 atoms): 880 to 907 s each on 32 vCPUs (AMD EPYC)."]}